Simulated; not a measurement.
{"formula": "Cd8Te7Se", "space_group": "F-43m", "property": "core-level shift in X-ray photoemission", "of": {"line": "Cd 3d", "reference": "cadmium, in space group 194"}, "method": {"name": "r²SCAN without spin–orbit coupling, with a core electron taken out of one atom in a supercell of 64 atoms, and the valence electrons relaxed (ΔSCF). Our own script subtracts the reference crystal's result", "program": "VASP 6.6.1, with our DFT code and pydefect 0.10.1 for a charged supercell's images", "known_error": "In our tests on 31 lines of mostly covalent crystals with a gap and no oxygen or halogen, it missed the measured shifts by 0.3 eV on average, usually too high, and by about 0.9 in diamond, AlN and ZnS, while in ionic oxides most shifts were about 1 eV too high."}, "notes": ["The hole leaves the supercell charged. The screening part includes a correction of +0.21 eV for its periodic images, with the electrons' permittivity of 7.4 that our DFT code gives in r²SCAN.", "Counted from the valence band's top, as the known error's measurements of such crystals are too, a shift tells as much of that top as of the atom's charge. Counted from the Fermi level, as most spectra are, the line would lie higher by up to that top's real distance from the conduction band. The top is r²SCAN's, whose error differs between kinds of state, so a small shift between two crystals with unlike tops may be the functional's.", "If the valence band's top is mainly of the p states of Te, spin–orbit coupling would raise it, and the shift with it, by tenths of an eV.", "The sites of Cd are numbered as the structure lists them, and a value without a site is the mean over its atoms.", "A positive shift is a higher binding energy than the reference's. The initial-state part is from the level's depth in the ground state, and the screening part is positive where the hole is screened less well than in the reference. Satellites, vibrations and surfaces are left out.", "The level's depth is from the crystal's own cell, and the screening part from two runs of the supercell with the same settings, with the hole and without. There the hole's atom is a species of its own, and the others may have softer PAW files.", "The reference was calculated at its measured structure.", "The remaining notes are on the crystal's structure and ground state.", "Without spin–orbit coupling, a narrow gap in r²SCAN+rVV10 of a compound of Sb, Te, Hg or Tl can be too wide as well as too narrow.", "With spin–orbit coupling a gap in r²SCAN+rVV10 is usually too narrow, so it needn't be nearer the real one than the gap without."], "caution": "The crystal's structure or ground state is in some doubt; see the notes after the results.", "structure": {"cell": {"a": 12.931}, "sites": [["Cd", "16e", 0.1254, 0.1254, 0.1254], ["Cd", "16e", 0.6201, 0.6201, 0.6201], ["Te", "4a", 0, 0, 0], ["Te", "24g", 0.5011, 0.25, 0.25], ["Se", "4b", 0.5, 0.5, 0.5]], "relaxed_in": "r²SCAN+rVV10", "starting_structure": "an ordered model of a disordered alloy, made by putting other elements into a structure from the Materials Project or the Crystallography Open Database and relaxing it with the learned potential PET-OMat"}, "values": {"binding_energy_from_the_valence_band_top_eV": 404.62, "binding_energy_shift_eV": -0.58, "initial_state_part_eV": -1.41, "screening_part_eV": 0.83, "binding_energy_from_the_valence_band_top_by_site_eV": {"Cd1": 404.56, "Cd2": 404.68}, "binding_energy_shift_by_site_eV": {"Cd1": -0.64, "Cd2": -0.52}, "initial_state_part_by_site_eV": {"Cd1": -1.44, "Cd2": -1.38}, "screening_part_by_site_eV": {"Cd1": 0.8, "Cd2": 0.86}, "counted_from": "the valence band's top", "reference_counted_from": "the Fermi level"}, "ground_state": {"method": "r²SCAN+rVV10", "program": "our DFT code", "energy_above_hull_meV_per_atom": 7, "magnetic_order": "none"}, "notes_on_the_results": {"notes": ["The remaining notes are on the crystal's structure and ground state.", "The ground state's band edges weren't searched for again with spin–orbit coupling, so its gap with that may be too wide."]}, "run_times": {"this_property": ["Our DFT code, r²SCAN DFPT permittivity and Born charges with their ground state (16 atoms, 4×4×4 k-mesh, 6×6×6 k-mesh for the density and further k-points of its own for the field's response): 2.4 min on 16 vCPUs (AMD EPYC).", "pydefect, image-charge correction: 2 s on 4 vCPUs (AMD EPYC).", "Its runs, timed or not, include those on its reference."]}}